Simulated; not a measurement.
{"formula": "LiTiCoSn", "space_group": "F-43m", "property": "effective masses", "method": {"name": "r²SCAN without spin–orbit coupling or phonons, as the bare bands' conductivity masses, averaged over each edge's carriers at 300 K", "program": "The DFT code and BoltzTraP2 26.3.1"}, "notes": ["The distance to the next band is the least at one k-point, among the states within 0.1 eV of the edge.", "Spin–orbit coupling splits a degenerate valence top, and in our tests on nine cubic crystals made the holes' density-of-states mass 1.8 times lighter.", "The remaining notes are on the crystal's structure and ground state.", "r²SCAN puts the magnetic metals Cr, Fe and Co too low in energy beside many of their compounds, so one that has been made can seem unstable, most of all where that element is among its competing phases.", "In an intermetallic compound, boride, carbide or silicide of a transition metal, the gap in r²SCAN can be too wide as well as too narrow."], "caution": "Some of these results are doubtful; see the notes after them.", "structure": {"cell": {"a": 6.065}, "sites": [["Li", "4a", 0, 0, 0], ["Ti", "4c", 0.25, 0.25, 0.25], ["Co", "4b", 0.5, 0.5, 0.5], ["Sn", "4d", 0.75, 0.75, 0.75]], "relaxed_in": "r²SCAN", "starting_structure": "a calculated one from the Open Quantum Materials Database"}, "values": {"electron_mass_mₑ": 3.8, "electron_density_of_states_mass_mₑ": 8.7, "effective_density_of_conduction_states_at_300_K_per_cm3": 6.5e+20, "conduction_bottom_at": "X", "distance_to_the_next_conduction_band_eV": 0.29, "hole_mass_mₑ": 1.4, "hole_density_of_states_mass_mₑ": 6.1, "effective_density_of_valence_states_at_300_K_per_cm3": 3.8e+20, "valence_top_at": "L", "distance_to_the_next_valence_band_eV": 0.0}, "ground_state": {"method": "r²SCAN", "program": "dft", "energy_above_hull_meV_per_atom": 25, "magnetic_order": "none"}, "notes_on_the_results": {"notes": ["Two bands meet at the valence top, to within 5 meV."], "on_the_method": {"known_error": "We have no test on bands as narrow as its electrons', whose masses depend strongly on the functional, and whose real carriers often hop as small polarons."}}, "run_times": {"this_property": ["r²SCAN single point with band energies, 6 runs (4 atoms, 6×6×6 k-mesh): from 5 s (bands at 20 k-points) to 15 s (bands at 320 k-points) on 4 vCPUs (Intel Xeon), summing to 65 s.", "BoltzTraP2, band interpolation and Boltzmann transport (4 atoms, 5 bands, 516 irreducible k-points): 43 s on 4 vCPUs (AMD EPYC).", "Together these used 7.2 vCPU-minutes."]}}